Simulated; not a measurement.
{"formula": "Ba5Ge2Bi", "space_group": "I4/mcm", "property": "relaxed structure and formation energy", "method": {"name": "r²SCAN", "program": "dft", "known_error": "On alloys and other crystals with few anions or none in our tests, it missed measured formation enthalpies by 0.05 eV per atom and volumes by 1.5% on average. Its competing phases and elements may have used any of our builds. Put on one zero, their energies agreed within 0.13 meV per atom in nine of ten, but about one magnetic run in fifty ended in another state."}, "notes": ["A learned potential took the relaxation's first steps, and DFT finished it. No distortion of lower symmetry was looked for, except any that an order of spins or orbitals brings, so the crystal may be unstable against one.", "The values with spin–orbit coupling rest on a further run, with no atom moved and the spins started along c. All the others leave it out.", "Without spin–orbit coupling, which lowers free atoms of Tl, Pb, Bi and Po, the cohesive energy is too high.", "A label such as Ba1 counts that element's sites, in the structure's order.", "The formation energy is relative to bcc Ba, diamond Ge and rhombohedral Bi.", "Our list of phases has no other structure of this formula, so none was compared.", "Its gap is called direct or indirect in the zone of the magnetic cell, which is twice as large as the crystal's primitive cell and folds its bands.", "Without spin–orbit coupling, the gap in r²SCAN of a compound of Pb, Bi or Po can be far wider than the real one, as it is in PbTe and Bi₂Te₃.", "r²SCAN can choose the wrong magnetic order, or give one to a crystal that really has none."], "caution": "Some of these results are doubtful; see the notes after them.", "values": {"formation_energy_eV_per_atom": -0.831, "energy_above_hull_meV_per_atom": 5, "cohesive_energy_eV_per_atom": 3.36, "band_gap_eV": 0.09, "gap_is_direct": true, "least_direct_gap_eV": 0.09, "density_g_per_cm3": 5.37, "volume_Å3_per_atom": 40.21, "magnetic_order": "antiferromagnetic", "kind_of_order_is_decided_in_this_method": true, "net_moment_μB_per_formula_unit": 0.0, "formation_energy_with_spin_orbit_eV_per_atom": -0.825, "band_gap_with_spin_orbit_eV": 0.07, "dimensions_of_bonding": 3, "is_polar": false, "nearest_neighbours_Å": {"Ge–Ge": 2.74, "Ba–Ge": 3.42, "Ba–Bi": 3.75}, "neighbours": {"Ba1": "4 Ge at 3.60 Å, 8 Ba at 4.00 Å and 2 Bi at 4.09 Å", "Ba2": "3 Ge (2 at 3.42 and 1 at 3.57 Å), 2 Bi at 3.75 Å and 4 Ba (2 at 4.00, 1 at 4.12 and 1 at 4.31 Å)", "Ge": "1 Ge at 2.74 Å and 8 Ba (4 at 3.42, 2 at 3.57 and 2 at 3.60 Å)", "Bi": "10 Ba (8 at 3.75 and 2 at 4.09 Å)"}, "lowest_mixture_of_other_formulas": [{"formula": "Ba5GeBi2", "space_group": "Pnma", "share_of_atoms": 0.5, "formation_energy_eV_per_atom": -1.013, "structure_is_by_analogy": true}, {"formula": "Ba2Ge", "space_group": "Pnma", "share_of_atoms": 0.375, "formation_energy_eV_per_atom": -0.64, "structure_is_from": "the Materials Project"}, {"formula": "BaGe", "space_group": "Cmcm", "share_of_atoms": 0.125, "formation_energy_eV_per_atom": -0.719, "structure_is_from": "the Materials Project"}], "energy_above_that_mixture_meV_per_atom": 5}, "structure": {"cell": {"a": 8.871, "c": 16.354}, "sites": [["Ba", "4c", 0, 0, 0], ["Ba", "16l", 0.1716, 0.6716, 0.1393], ["Ge", "8h", 0.3907, 0.8907, 0], ["Bi", "4a", 0, 0, 0.25]], "relaxed_in": "r²SCAN", "before_relaxation": {"source": "a calculated one from the Alexandria database", "space_group": "I4/mcm", "cell": {"a": 8.918, "c": 16.46}, "sites": [["Ba", "4c", 0, 0, 0], ["Ba", "16l", 0.1721, 0.6721, 0.1392], ["Ge", "8h", 0.3898, 0.8898, 0], ["Bi", "4a", 0, 0, 0.25]]}}, "notes_on_the_results": {"notes": ["The hull is built from a list of measured and predicted phases of these elements, in the same method. Most of those were relaxed by a learned potential and then loosely by DFT, which in a few left the potential's cell as it was. Unlike the crystal, the competing phases and elements weren't searched for opposed orders of spins that no one atom holds, which could lower some of them.", "The relaxed crystal is itself among the listed phases, one from Alexandria.", "Each spin is spread over several atoms or lies between them. The spin density's absolute value adds up to 0.93 μB per formula unit, and the moments within atomic spheres, without their signs, to 0.20. The state that counts as parallel spins has a net moment of 1.00 μB per formula unit.", "Spin–orbit coupling changes the gap by at most a third, and on average narrows the direct gaps by under a third of the least one, so the bands are taken not to be inverted by it. Its band edges weren't searched for again with spin–orbit coupling, so its gap with that may be too wide."]}, "run_times": {"relaxation_and_ground_state": ["The learned potential PET-MAD, first guess at the structure, which DFT may not use (16 atoms): 12 s on 4 vCPUs (AMD EPYC).", "r²SCAN single point, 12 runs: from 10 s (16 atoms, 16 k-points, light settings) to 64 s (16 atoms, 16 k-points, spin-polarised, light settings) on 4 vCPUs (AMD EPYC), summing to 5.3 min.", "r²SCAN relaxation, 5 runs (16 atoms): from 13 s (75 k-points, spin-polarised, 2 steps) to 32 s (75 k-points, spin-polarised, 6 steps) on 16 vCPUs (AMD EPYC), summing to 89 s.", "r²SCAN single point, 16 runs (spin-polarised): from 24 s (16 atoms, 16 k-points, light settings) to 6.6 min (32 atoms, 64 k-points) on 4 vCPUs (Intel Xeon), summing to 30 min.", "r²SCAN single point (32 atoms, 64 k-points, spin-polarised): 2.8 min on 16 vCPUs (Intel Xeon).", "r²SCAN relaxation (32 atoms, 36 k-points, spin-polarised, 3 steps): 89 s on 16 vCPUs (Intel Xeon).", "r²SCAN single point with band energies (32 atoms, 36 k-points, bands at 30 k-points, spin-polarised): 76 s on 16 vCPUs (Intel Xeon).", "r²SCAN single point with band energies, 3 runs (32 atoms, spin-polarised): from 2.0 min (36 k-points, bands at 3 k-points) to 2.3 min (36 k-points, bands at 12 k-points) on 4 vCPUs (Intel Xeon), summing to 6.4 min.", "r²SCAN+SOC single point with band energies (32 atoms, 8 k-points, bands at 11 k-points): 52 min on 16 vCPUs (Intel Xeon).", "Together these used 19 vCPU-hours."]}}